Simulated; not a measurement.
{"formula": "Y7OsBr12", "space_group": "R-3", "property": "electric field gradients and quadrupole couplings", "method": {"name": "r²SCAN+rVV10", "program": "dft", "known_error": "These runs use the DFT code's usual PAW data, as the ground state did."}, "notes": ["The gradients are for atoms at rest. Vzz is the tensor's principal value of largest size. A coupling is the size of eQVzz/h, for the isotope's tabulated quadrupole moment Q (Stone, IAEA, INDC(NDS)-0833, 2021). A site's number counts its element's sites in the structure's order.", "Spin–orbit coupling is left out, which can move the gradients at and beside Os. In our tests it moved some heavy elements' by next to nothing, and Bi's in Bi₂Se₃ by over half.", "We haven't compared a gradient at Os with measurement, so the known error doesn't cover it.", "The gradients are those of the magnetic state, whose order, uneven filling of the orbitals or slight distortion can give a site a gradient or an asymmetry that the structure's symmetry forbids. Where it makes a site's atoms differ, the largest is given. An NQR line leaves out the hyperfine field of that order, which would split it.", "The remaining notes are on the crystal's structure and ground state.", "Without a U, r²SCAN+rVV10 can turn an insulating oxide or halide with moments into a metal.", "r²SCAN+rVV10 can give a metal moments that are too large, or that the real one lacks, and can choose the wrong order."], "caution": "Some of these results are doubtful; see the notes after them.", "structure": {"cell": {"a": 14.597, "c": 9.994}, "sites": [["Y", "3a", 0, 0, 0], ["Y", "18f", 0.0455, 0.1668, 0.3476], ["Os", "3b", 0, 0, 0.5], ["Br", "18f", 0.0203, 0.588, 0.1608], ["Br", "18f", 0.05, 0.1812, 0.8457]], "relaxed_in": "r²SCAN+rVV10", "starting_structure": "a guess, made by putting other elements into another crystal's structure, and relaxing or resizing it with learned potentials"}, "values": {"sites": {"Y1": {"Vzz_1e21_V_per_m2": 0.62, "asymmetry": 0.0}, "Y2": {"Vzz_1e21_V_per_m2": -8.0, "asymmetry": 0.25}, "Os": {"Vzz_1e21_V_per_m2": -13.2, "asymmetry": 0.0, "Vzz_axis": "along c", "isotope": "189Os", "quadrupole_coupling_size_MHz": 274, "highest_NQR_line_MHz": 137}, "Br1": {"Vzz_1e21_V_per_m2": -10.3, "asymmetry": 0.88, "isotope": "79Br", "quadrupole_coupling_size_MHz": 77.2, "highest_NQR_line_MHz": 43.2}, "Br2": {"Vzz_1e21_V_per_m2": 4.18, "asymmetry": 0.41, "isotope": "79Br", "quadrupole_coupling_size_MHz": 31.2, "highest_NQR_line_MHz": 16.0}}}, "ground_state": {"method": "r²SCAN+rVV10", "program": "dft", "energy_above_hull_meV_per_atom": 7, "magnetic_order": "ferromagnetic"}, "notes_on_the_results": {"notes": ["By Löwdin's projections in the DFT code, Os's d orbitals hold 7.08 electrons, and dxy + dx²−y² − (dxz + dyz)/2 − dz² is +0.03, with z along the axis of Vzz. These counts move charge from anions to cations, so they compare only between sites with like neighbours, and to about 0.03 electron. A positive imbalance makes Vzz more positive, but uneven p orbitals, which aren't counted, often outweigh it.", "At Y1, Y2, Br1 and Br2, a coarser mesh of k-points may change the gradient by up to a quarter, or by 0.04 × 10²¹ V/m² where it is small.", "Where the asymmetry is near 1, Vzz's sign and axis say little."]}, "run_times": {"this_property": ["r²SCAN+rVV10 single point with electric field gradients (20 atoms, 7×7×7 k-mesh, spin-polarised): 74 s on 16 vCPUs (Intel Xeon).", "r²SCAN+rVV10 single point with electric field gradients on a coarser k-mesh as a check (20 atoms, 162 k-points, spin-polarised): 70 s on 16 vCPUs (Intel Xeon).", "r²SCAN+rVV10 single point (20 atoms, 162 k-points, spin-polarised): 94 s on 16 vCPUs (Intel Xeon).", "Together these used 63 vCPU-minutes."]}}